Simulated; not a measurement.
{"step": "BHOC(CF3)(CHC(CF3)(O))* → hfac* + BH*", "abbreviations": {"hfac": "hexafluoroacetylacetonate, C5HO2F6"}, "face": "Ir(111)", "about": "Part of a network of reactions for the thermal atomic layer deposition of Ir on itself. The slab was cut from the crystal at rev-vdW-DF2's lattice (a = 3.859 Å), and is 11.1 Å thick, with its lowest 67% of atoms held. In rev-vdW-DF2's tests of this slab with Cl, CO and an adatom, a finer k-mesh than the energies' moved an energy of adsorption by up to 0.02 eV (1.0%), a wider cell (where the site was the same) by 0.05 eV (2.3%), and more held layers by 0.06 eV (2.9%), where the percentages are of those energies' mean size.", "method": "Plane-wave PAW DFT in our DFT code. rev-vdW-DF2 made the structures and vibrations, from starts that learned potentials proposed, and r²SCAN+rVV10, optB88-vdW and RPBE are single points on those structures. optB88-vdW is close kin to rev-vdW-DF2, so their agreement shows little, and RPBE has no dispersion, so it binds large fragments too weakly. A star marks what is adsorbed. Each fragment is alone in its cell on a clean face, where a film that grows is crowded and rough. Energies are electronic, with no zero-point energy unless they say so. The slab is Ir150, with its lowest 100 atoms held, in a cell of 1.61 nm² by 30 Å, with a dipole correction. Its k-mesh is 2×2 shifted for structures and 3×3 shifted for energies, which are extrapolated from a Gaussian smearing of 0.2 eV. Each energy had a search for lower electronic states. rev-vdW-DF2's also tested for a magnet, and the other methods have spin only where it found one. Wavenumbers are with the slab held still, so by the reduced mass the stretch of a bond to one of its atoms is too low, by up to about half where that atom is much the lighter. Reactants and products are each at their lowest found, and apart, from runs that aren't among those timed here. Atoms count as bonded within 1.22 times the sum of their covalent radii plus 0.1 Å, and hollows of different stacking aren't told apart.", "search": "The learned potential PET-MAD began 18 scans and 40 guesses with the bonds half made, and refined the lowest, which it also tried at 24 other places. Another learned potential climbed from 32 copies of the lowest tops. DFT tried 3 of the lowest paths, and a lower one may exist. Moves between sites and conformers are taken to be faster than the step. One calculator jumped between all these structures, which is the likely cause of any warning on its trajectory's energy.", "known_errors": ["Against 15 barriers of small molecules on Ru, Rh, Ir and NiAl, derived from measurements (three are those of functionals that match molecular beams, one of them RPBE), the mean absolute error was 0.41 eV (46% of the mean size) in rev-vdW-DF2, 0.50 (55%) in r²SCAN+rVV10, 0.35 (39%) in optB88-vdW and 0.16 (18%) in RPBE. On average rev-vdW-DF2 put the 7 from the gas 0.56 eV (77%) too low, the 5 splittings on the surface 0.29 eV (31%) too low and the 3 recombinations 0.28 eV (22%) too high. In rev-vdW-DF2, 29 differences between them of over 0.2 eV (0.87 on average) were 58% off, and 86% had the right sign. So rev-vdW-DF2 missed our pass mark (0.2 eV and 25%, with differences under 50% off and 85% right in sign). RPBE met it. Trends between faces are barely tested. No measured case had a halogen, a precursor or a large ligand, or was on Mo or a silicide.", "A random 162 steps were searched again on PET-MAD alone, about three times as hard and from another seed. In rev-vdW-DF2 its top was over 0.1 eV lower (about 14% of a typical barrier) in 24, and that much higher in 11. Only 10 of the lower ones were converged saddles that lead to the products, and those were at most 0.5 eV lower.", "As a test of the program alone, VASP made r²SCAN+rVV10 single points on the same structures for 1099 steps of smaller fragments without spin. Its barriers differed from our DFT code's by a mean 0.004 eV (0.6% of their mean size), and by at most 0.03."], "outcome": "The top is a saddle that was converged on DFT's forces, with a negative curvature along its mode. DFT relaxations from its two sides gave the structures before and after it. Those could stop at 0.05 eV/Å, so either may be a shelf and no true minimum.", "top_above_the_reactants_eV": {"r²SCAN+rVV10": 0.89, "optB88-vdW": 0.99, "RPBE": 1.0}, "reaction_energy_eV": {"rev-vdW-DF2": 0.13, "r²SCAN+rVV10": 0.02, "optB88-vdW": 0.23, "RPBE": 0.15, "range": "0.21 eV, 158% of their mean size (0.21 eV without RPBE)", "signs": "too near zero to tell"}, "rates": {"about": "By transition-state theory, at kT/h over the highest in free energy of the top and the two sides, with no tunnelling, diffusion or count of equivalent paths. Where two fragments meet, a constant is per site, and is to be multiplied by both coverages. The adsorbate's atoms vibrate harmonically on a rigid slab, with imaginary modes and those under 50 cm⁻¹ raised to that, which understates the entropy of what is loosely bound.", "°C": [200, 300, 400], "forward": {"rev-vdW-DF2_zero_point_change_to_the_top_eV": -0.1, "rev-vdW-DF2_prefactor_over_the_top_at_300_°C_per_s": "1.6e+12", "log10_rate_constant_per_s": {"rev-vdW-DF2": [3.9, 5.4, 6.5], "r²SCAN+rVV10": [3.8, 5.3, 6.4], "optB88-vdW": [2.7, 4.4, 5.6], "RPBE": [2.6, 4.3, 5.5], "range": [1.3, 1.1, 1.0], "range_without_RPBE": [1.2, 1.0, 0.9]}}, "backward": {"rev-vdW-DF2_zero_point_change_to_the_top_eV": -0.03, "rev-vdW-DF2_prefactor_over_the_top_at_300_°C_per_s": "1.6e+12", "log10_rate_constant_per_s": {"rev-vdW-DF2": [4.6, 5.9, 6.9], "r²SCAN+rVV10": [3.2, 4.8, 5.9], "optB88-vdW": [4.4, 5.8, 6.8], "RPBE": [3.4, 5.0, 6.1], "range": [1.4, 1.1, 1.0], "range_without_RPBE": [1.4, 1.1, 1.0]}}}, "in_rev-vdW-DF2": {"apart": {"BHOC(CF3)(CHC(CF3)(O))*": "B to 1 Ir; C to 1 Ir (×3); O to 1 Ir", "BH*": "B to 3 Ir", "hfac*": "O to 1 Ir; C to 1 Ir (×3); O to 2 Ir"}, "along_the_path": {"before": {"eV_against_the_top_on_the_structures_mesh": -0.56, "parting_B1–O3_Å": 1.46, "bonded": "B to 3 Ir; O to 1 Ir (×2); C to 1 Ir (×3)"}, "top": {"eV_against_the_top_on_the_structures_mesh": 0.0, "parting_B1–O3_Å": 2.1, "bonded": "B to 3 Ir; O to 1 Ir (×2); C to 1 Ir (×3)"}, "after": {"eV_against_the_top_on_the_structures_mesh": -0.37, "parting_B1–O3_Å": 3.41, "bonded": "B to 3 Ir; O to 1 Ir (×2); C to 1 Ir (×3)"}}, "at_the_top": {"bonds_to_the_slab_Å": {"B1–Ir(s)": [2.07, 2.15, 2.29], "O3–Ir(s)": [2.07], "C4–Ir(s)": [2.15], "C5–Ir(s)": [2.16], "C7–Ir(s)": [2.15], "O8–Ir(s)": [1.99]}, "own_bonds_Å": {"B1–H2": 1.2, "O3–C4": 1.41, "C4–C5": 1.53, "C5–C7": 1.53, "C7–O8": 1.4, "C7–C9": 1.55, "C9–F10": 1.36, "C9–F11": 1.35, "C9–F12": 1.34, "C4–C13": 1.56, "C13–F14": 1.36, "C13–F15": 1.35, "C13–F16": 1.35}, "bader_charge_e": -0.77, "bader_charges_e": {"B1": 0.93, "O3": -0.9, "C4": 0.41, "C5": -0.09, "C7": 0.43, "C9": 1.76, "F10": -0.63, "F11": -0.61, "F12": -0.64, "C13": 1.76, "F14": -0.62, "F15": -0.63, "F16": -0.64}, "work_function_eV": {"clean": 5.75, "with_it": 6.14}, "d_band_centre_of_the_bonded_atoms_when_clean_eV": -2.13, "largest_move_of_a_slab_atom_Å": 0.12, "wavenumbers_cm-1": "212i 48 66 69 77 88 132 156 164 195 224 235 278 298 331 374 393 399 478 488 505 518 525 527 538 561 572 621 630 697 701 749 770 821 925 935 973 976 1027 1064 1088 1103 1123 1153 1175 1221 2569 2940", "structure_Å": "B1 0.00 0.00 1.49; H2 0.08 0.39 2.62; O3 -1.36 -1.49 2.07; C4 -0.99 -2.85 2.04; C5 -2.30 -3.64 2.04; H6 -3.05 -3.19 2.71; C7 -2.42 -5.17 2.02; O8 -3.78 -5.48 1.97; C9 -1.89 -6.06 3.18; F10 -2.31 -7.34 3.02; F11 -2.37 -5.62 4.36; F12 -0.54 -6.09 3.26; C13 0.03 -3.06 3.21; F14 -0.64 -3.34 4.35; F15 0.76 -1.95 3.44; F16 0.91 -4.06 2.98; Ir(s) -1.62 -0.87 0.12; Ir(s) 1.21 -0.88 0.06; Ir(s) -0.23 1.57 0.05; Ir(s) -0.22 -3.24 0.08; Ir(s) -2.96 -3.22 0.03; Ir(s) -1.60 -5.62 0.09; Ir(s) -4.33 -5.60 0.06"}}, "notes": ["Whatever has over nine atoms other than H is in a wider cell than the rest. Each energy is taken against its own cell's clean slab."], "run_times": ["a search for a fragment's poses with the learned potential PET-MAD (166 atoms): 1,361 s on 16 vCPUs (AMD EPYC).", "a search for a step's saddles with the learned potential PET-MAD (166 atoms): 2,757 s on 16 vCPUs (AMD EPYC).", "rev-vdW-DF2 search for a saddle and its ends in our DFT code, with the learned potential PET-MAD choosing the steps, 2 runs (166 atoms): 1,891 to 3,862 s each on 16 vCPUs (AMD EPYC).", "rev-vdW-DF2 relaxation of a slab in our DFT code (150 atoms): 177 s on 16 vCPUs (AMD EPYC).", "a run of our DFT code that needed more memory, 2 runs (150 to 166 atoms): 260 to 720 s each on 16 vCPUs (AMD EPYC, Intel Xeon).", "rev-vdW-DF2 single point on a slab in our DFT code, with a search for lower electronic states, 2 runs (150 to 166 atoms): 962 to 1,165 s each on 32 vCPUs (AMD EPYC, Intel Xeon).", "r²SCAN+rVV10 single point on a slab in our DFT code, with a search for lower electronic states, 2 runs (150 to 166 atoms): 475 to 667 s each on 16 vCPUs (AMD EPYC).", "optB88-vdW single point on a slab in our DFT code, with a search for lower electronic states, 2 runs (150 to 166 atoms): 189 to 1,035 s each on 16 vCPUs (AMD EPYC, Intel Xeon).", "RPBE single point on a slab in our DFT code, with a search for lower electronic states, 2 runs (150 to 166 atoms): 123 to 305 s each on 16 vCPUs (AMD EPYC).", "rev-vdW-DF2 single point on a slab in our DFT code, with a search for lower electronic states (150 atoms): 111 s on 16 vCPUs (AMD EPYC).", "searches for saddles and their ends with a learned potential, and not DFT (166 atoms): 34 s on one shared H100.", "rev-vdW-DF2 force constants of an adsorbate by finite differences in our DFT code, 3 runs (166 atoms): 2,065 to 4,228 s each on 16 vCPUs (AMD EPYC, Intel Xeon)."]}